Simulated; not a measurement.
{"formula": "C18H14Cl2PdS2", "space_group": "P-1", "property": "refractive index and optical absorption", "method": {"name": "r²SCAN+rVV10 by independent particles, moved to HSE06's gap, without excitons, local fields, phonons or spin–orbit coupling", "program": "dft", "known_error": "In our tests on three crystals of molecules or rare-gas atoms the refractive index was 6 to 9% too high, partly because their relaxed cells are denser than the measured ones."}, "notes": ["If this gap lies between the filled and the empty d levels of Pd, excitations within that shell can absorb light far below it.", "The onsets rest on HSE06's gap, which is too narrow in such crystals, and leave out excitons, which lower a real edge and so take back much of that error, or reverse it. In our two tests, that gap lay 0.3 and 0.4 eV above the measured edge of absorption.", "Coordinates of k are in the reciprocal axes of the conventional cell.", "The remaining notes are on the crystal's structure and ground state.", "In a crystal of molecules, the gap in r²SCAN+rVV10 was typically 35 to 45% narrower than by G₀W₀ in our tests."], "values": {"refractive_index_at_long_wavelengths": 1.89, "electronic_permittivity": 3.57, "refractive_index_at_589_nm": 1.95, "refractive_index_at_589_nm_by_polarisation": {"at 43° from a": 1.9, "at 39° from b": 1.92, "at 27° from c": 2.03}, "birefringence_at_long_wavelengths": 0.13, "birefringence_at_589_nm": 0.131, "abbe_number": 19, "onset_of_direct_absorption_at_1_per_μm_eV": 3.39, "onset_above_band_gap_eV": 0.02, "onset_of_direct_absorption_at_10_per_μm_eV": 3.79, "direct_absorption_at_589_nm_per_μm": 0, "efficiency_of_an_ideal_solar_cell_0.5_μm_thick_by_direct_absorption_percent": 1.2}, "structure": {"cell": {"a": 9.773, "b": 10.174, "c": 10.493, "alpha": 76.73, "beta": 62.38, "gamma": 67.93}, "sites": [["Pd", "2i", 0.1588, 0.3529, 0.4862], ["C", "2i", 0.1258, 0.2447, 0.1065], ["C", "2i", 0.1527, 0.3131, 0.9702], ["C", "2i", 0.1576, 0.2923, 0.2008], ["C", "2i", 0.1945, 0.9402, 0.3458], ["C", "2i", 0.2059, 0.4315, 0.9304], ["C", "2i", 0.2033, 0.8747, 0.8541], ["C", "2i", 0.2195, 0.4057, 0.1571], ["C", "2i", 0.2402, 0.4782, 0.0233], ["C", "2i", 0.2425, 0.0444, 0.3647], ["C", "2i", 0.2738, 0.7898, 0.739], ["C", "2i", 0.2855, 0.8579, 0.9379], ["C", "2i", 0.2974, 0.8009, 0.3323], ["C", "2i", 0.3908, 0.0111, 0.372], ["C", "2i", 0.4267, 0.6899, 0.7063], ["C", "2i", 0.4398, 0.7598, 0.9056], ["C", "2i", 0.4456, 0.7666, 0.3392], ["C", "2i", 0.4898, 0.3224, 0.2116], ["C", "2i", 0.4926, 0.8713, 0.3585], ["H", "2i", 0.0771, 0.1566, 0.1408], ["H", "2i", 0.0771, 0.966, 0.3441], ["H", "2i", 0.0861, 0.9555, 0.8767], ["H", "2i", 0.1264, 0.2778, 0.8962], ["H", "2i", 0.219, 0.4879, 0.8266], ["H", "2i", 0.2117, 0.8014, 0.6721], ["H", "2i", 0.2312, 0.9217, 0.0292], ["H", "2i", 0.2584, 0.72, 0.3199], ["H", "2i", 0.283, 0.5695, 0.9932], ["H", "2i", 0.3911, 0.1562, 0.6368], ["H", "2i", 0.4256, 0.0929, 0.3887], ["H", "2i", 0.4828, 0.6253, 0.6153], ["H", "2i", 0.4756, 0.3425, 0.6676], ["H", "2i", 0.5029, 0.7496, 0.9708], ["S", "2i", 0.1007, 0.2199, 0.3834], ["S", "2i", 0.2889, 0.4501, 0.2654], ["Cl", "2i", 0.0377, 0.2366, 0.7081], ["Cl", "2i", 0.2194, 0.495, 0.585]], "relaxed_in": "r²SCAN+rVV10", "starting_structure": "a measured one from the Crystallography Open Database"}, "ground_state": {"method": "r²SCAN+rVV10", "program": "dft", "energy_above_hull_meV_per_atom": 158, "magnetic_order": "none"}, "notes_on_the_results": {"notes": ["Every transition is moved up by 1.13 eV, which makes the least direct gap 3.39 eV, as in HSE06. The band gap in HSE06 is 3.37 eV, and without phonons nothing is absorbed between the two.", "The transition across r²SCAN+rVV10's least direct gap, at a point near k = (−0.22, 0.25, 0.03), is weak: its Kane energy 2|p|²/m is 0.04 eV, as a mean over polarisations. The first transition at that point whose mean Kane energy is 1 eV or more lies 1.92 eV higher.", "Some polarisation reaches 1 per μm at 3.39 eV, and at 3.81 eV all of them do, a spread of 0.42 eV. The first polarisation lies at 51° from a and the last at 54° from b, 68° apart. In between, the strongest absorption falls back to 0.02 per μm, at 3.62 eV.", "Up to 10 eV, the mean ε₂, smoothed by 0.1 eV, has peaks of 1.0 at 3.9 eV, 1.1 at 4.3 eV and 6.8 at 6.0 eV."]}, "run_times": {"this_property": ["HSE06 single point with band energies (74 atoms, 8 k-points, bands at 5 k-points): 43 s on 32 vCPUs (AMD EPYC).", "r²SCAN+rVV10 single point with independent-particle optics (74 atoms, 3×3×3 k-mesh, 335 bands, k·p interpolation between the k-points): 67 s on 16 vCPUs (AMD EPYC).", "r²SCAN+rVV10 single point with independent-particle optics (74 atoms, 3×3×3 k-mesh, 1 k-point for the optics, 109 empty bands): 46 s on 16 vCPUs (AMD EPYC).", "Together these used 53 vCPU-minutes."]}}